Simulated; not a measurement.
{"formula": "CuGa2AsTe2", "space_group": "I-4m2", "property": "surface energy and band edges", "of": {"face": "(1 0 1)", "terminations": ["Te, with Ga at 0.37 Å beneath it as cut", "Ga, with As at 0.31 Å beneath it as cut"]}, "method": {"name": "r²SCAN+rVV10 on a slab", "program": "dft"}, "notes": ["The cut breaks 2.6 Cu–Te (2.53 Å), 2.6 Ga–As (2.48 Å) and 2.6 Ga–Te (2.63 Å) bonds per nm², for the two new faces together.", "The slab's two sides differ, so its energy and stress are their means, and any pair of numbers is in the order of the terminations.", "The slab is bare and stoichiometric. A learned potential (PET-OMat) chose its cut.", "The values leave out spin–orbit coupling.", "The remaining notes are on the crystal's structure and ground state.", "The ground state's two gaps alone don't show whether spin–orbit coupling has inverted the bands.", "r²SCAN+rVV10 puts Cu's and Ag's filled d levels too high, so such a compound's gap is typically 0.6 to 1.1 eV too narrow, and can close.", "With spin–orbit coupling a gap in r²SCAN+rVV10 is usually too narrow, unless the bands are inverted, so it needn't be nearer the real one than the gap without."], "caution": "Some of these results are doubtful; see the notes after them.", "values": {"mean_surface_energy_J_per_m2": null, "ionisation_energy_eV": null, "electron_affinity_eV": null}, "structure": {"cell": {"a": 4.141, "c": 17.755}, "sites": [["Cu", "2a", 0, 0, 0], ["Ga", "4e", 0, 0, 0.3266], ["As", "2c", 0, 0.5, 0.25], ["Te", "4f", 0, 0.5, 0.582]], "relaxed_in": "r²SCAN+rVV10", "starting_structure": "a calculated one, made by putting other elements into a structure from the Materials Project or the Crystallography Open Database and relaxing it with the learned potential PET-OMat", "slab": {"atoms": 36, "thickness_A": 24.2, "surface_cell": {"a": 4.14, "b": 9.35, "gamma": 102.8}}}, "ground_state": {"method": "r²SCAN+rVV10", "program": "dft", "energy_above_hull_meV_per_atom": 17, "magnetic_order": "none"}, "notes_on_the_results": {"notes": ["As cut, the slab has an electric field inside, from a polar cut or from charge that passes between its sides, and it wasn't relaxed. Another termination of this face needn't have one. Such a field tilts a slab's levels, and makes its energy depend on its thickness. So its figures are unreliable, and none is given as a value."], "on_the_method": {"known_error": "None applies, since it gives no value."}}, "run_times": {"this_property": ["The learned potential PET-OMat, first guess at the structure, which DFT may not use (6 atoms): 9 s on 4 vCPUs (AMD EPYC).", "The learned potential PET-OMat, screening and relaxations of candidate slabs, 4 runs (at most 128 atoms): from 27 s (1 face) to 5.0 min (13 faces) on 16 vCPUs (AMD EPYC), summing to 7.0 min.", "r²SCAN+rVV10 relaxation in a fixed cell, 7 runs (cell with vacuum): from 28 s (36 atoms, 16 k-points, 2 steps) to 3.8 min (48 atoms, 27 k-points, 5 steps) on 16 vCPUs, summing to 8.6 min.", "r²SCAN+rVV10 single point, 6 runs: from 24 s (12 atoms, 100 k-points) to 2.1 min (6 atoms, 1,428 k-points) on 4 vCPUs (AMD EPYC), summing to 4.6 min.", "r²SCAN+rVV10 single point, 12 runs: from 22 s (30 atoms, 6 k-points, cell with vacuum) to 2.8 min (36 atoms, 84 k-points, cell with vacuum) on 16 vCPUs (AMD EPYC), summing to 15 min.", "r²SCAN+rVV10 single point with band energies, 3 runs (cell with vacuum): from 69 s (36 atoms, 25 k-points, bands at 28 k-points) to 3.4 min (48 atoms, 56 k-points, bands at 21 k-points) on 16 vCPUs (AMD EPYC), summing to 7.0 min.", "r²SCAN+rVV10 single point with band energies (6 atoms, 147 k-points, bands at 1 k-point): 9 s on 4 vCPUs (AMD EPYC).", "HSE06 single point with band energies (6 atoms, 147 k-points, bands at 4 k-points): 45 s on 16 vCPUs (AMD EPYC).", "HSE06 single point, 4 runs: from 36 s (6 atoms, 147 k-points) to 32 min (30 atoms, 10 k-points, cell with vacuum) on 16 vCPUs (AMD EPYC), summing to 64 min.", "Together these used 27 vCPU-hours.", "These runs were for 5 cuts of its faces together."]}}